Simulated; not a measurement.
{"formula": "Zr2Fe2RhIrAl2", "space_group": "P-4m2", "property": "orbital make-up of the electronic states", "method": {"name": "r²SCAN, with Löwdin's projections of the states", "program": "our DFT code", "known_error": "In our tests on 61 crystals, our DFT code and VASP agreed within 0.05 eV on a centre and 1 point on a share nine times in ten, but another choice of orbitals often changes a share by 10 to 60% of itself, and typically moves a centre by 0.1 eV, or by 0.3 for an early metal's d and 0.7 for a metal's p."}, "notes": ["Our DFT code projects the states on free atoms' orbitals, made orthogonal by Löwdin's method, and our own script averages over energy, so counts and shares are approximate.", "A shell's centre is the mean energy of the middle 80% of its filled states, over all its element's atoms, and its marks are the means around their 10% and 90% points. Its count includes its share of the bonds, so a formally empty shell has one too.", "Energies are from the valence-band top, and states are counted down to −12 eV, or −17 for Zr 4d and Al 3p. A shell may have gaps between its marks, so its centre is a mean and needn't be a level. Weight in a distant band can pull a mark far out, and the centre too.", "The shares of the highest filled and the lowest empty state are means over any states that are degenerate with them. Those within 0.3 eV can differ, since a flatter band nearby can outweigh that state.", "The rest of the states lies in shells that aren't named, such as most elements' outer s, or in no orbital, as between the atoms. Most metals' empty p shells aren't projected on, so their neighbours' counts and shares take in part of that weight.", "These states are calculated without spin–orbit coupling, which would split Ir 5d.", "The remaining notes are on the crystal's structure and ground state.", "r²SCAN puts the magnetic metals Cr, Fe and Co too low in energy beside many of their compounds, so one that has been made can seem unstable, most of all where that element is among its competing phases.", "In an intermetallic compound, boride, carbide or silicide of a transition metal, the gap in r²SCAN can be too wide as well as too narrow."], "structure": {"cell": {"a": 4.364, "c": 6.172}, "sites": [["Zr", "2g", 0, 0.5, 0.2472], ["Fe", "1a", 0, 0, 0], ["Fe", "1c", 0.5, 0.5, 0.5], ["Rh", "1b", 0.5, 0.5, 0], ["Ir", "1d", 0, 0, 0.5], ["Al", "2g", 0, 0.5, 0.7482]], "relaxed_in": "r²SCAN", "starting_structure": "a calculated one from the Open Quantum Materials Database"}, "values": {"filled_shells": {"Zr 4d": {"electrons_per_atom": 3.1, "centre_eV": -3.01, "lower_mark_eV": -5.7, "upper_mark_eV": -1.1}, "Fe 3d": {"electrons_per_atom": 7.0, "centre_eV": -1.36, "lower_mark_eV": -3.1, "upper_mark_eV": -0.7}, "Rh 4d": {"electrons_per_atom": 8.3, "centre_eV": -3.36, "lower_mark_eV": -4.8, "upper_mark_eV": -1.7}, "Ir 5d": {"electrons_per_atom": 8.0, "centre_eV": -3.54, "lower_mark_eV": -5.2, "upper_mark_eV": -1.7}, "Al 3p": {"electrons_per_atom": 2.3, "centre_eV": -3.4, "lower_mark_eV": -5.6, "upper_mark_eV": -1.1}}, "shares_within_0.3_eV_of_the_valence_band_top_percent": {"Fe 3d": 35, "Al 3p": 26, "Zr 4d": 17, "Ir 5d": 8, "Rh 4d": 4, "the rest": 10}, "shares_within_0.3_eV_of_the_conduction_band_bottom_percent": {"Fe 3d": 60, "Rh 4d": 20, "Zr 4d": 8, "Al 3p": 5, "Ir 5d": 3, "the rest": 3}, "shares_of_the_highest_filled_state_percent": {"Al 3p": 28, "Fe 3d": 26, "Zr 4d": 24, "Ir 5d": 11, "the rest": 11}, "shares_of_the_lowest_empty_state_percent": {"Fe 3d": 72, "Rh 4d": 25, "Zr 4d": 2}}, "ground_state": {"method": "r²SCAN", "program": "our DFT code", "energy_above_hull_meV_per_atom": 127, "magnetic_order": "none"}, "run_times": {"this_property": ["Our DFT code, r²SCAN single point with density of states (8 atoms, 245 k-points, 1,521-point k-mesh for the density of states): 14 s on 16 vCPUs (AMD EPYC)."]}}